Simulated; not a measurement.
{"formula": "C7H16F3NO3S", "space_group": "P-1", "property": "band gap", "method": {"name": "HSE06, without phonons or spin–orbit coupling, but for the values that name the coupling", "program": "dft", "known_error": "In our tests on crystals of molecules or rare-gas atoms, HSE06's gap was 2 to 4.6 eV narrower than our G₀W₀'s and 3.8 narrower than one measured band gap, though 0.3 above one edge of absorption."}, "notes": ["Coordinates of k are in the reciprocal axes of the conventional cell."], "values": {"band_gap_eV": 7.87, "gap_type": "indirect", "valence_top_at": "zone-boundary point k = (0, 0, 0.5)", "conduction_bottom_at": "Γ", "least_direct_gap_eV": 7.92, "least_direct_gap_at": "Γ", "band_gap_with_spin_orbit_eV": 7.87}, "structure": {"cell": {"a": 7.663, "b": 8.558, "c": 8.741, "alpha": 89.52, "beta": 93.59, "gamma": 90.39}, "sites": [["C", "2i", 0.1142, 0.2513, 0.2335], ["C", "2i", 0.218, 0.3997, 0.7462], ["C", "2i", 0.2189, 0.7899, 0.3855], ["C", "2i", 0.2534, 0.7483, 0.1029], ["C", "2i", 0.2842, 0.1212, 0.8306], ["C", "2i", 0.3377, 0.8066, 0.2534], ["C", "2i", 0.355, 0.2855, 0.8111], ["H", "2i", 0.1111, 0.4053, 0.8225], ["H", "2i", 0.1013, 0.8591, 0.3617], ["H", "2i", 0.1315, 0.8113, 0.0787], ["H", "2i", 0.1755, 0.1242, 0.905], ["H", "2i", 0.1644, 0.3626, 0.6334], ["H", "2i", 0.1803, 0.6679, 0.4008], ["H", "2i", 0.2366, 0.0734, 0.7199], ["H", "2i", 0.222, 0.6238, 0.1103], ["H", "2i", 0.2729, 0.517, 0.7351], ["H", "2i", 0.2835, 0.8324, 0.4921], ["H", "2i", 0.335, 0.7679, 0.0067], ["H", "2i", 0.3821, 0.0421, 0.8828], ["H", "2i", 0.379, 0.928, 0.2426], ["H", "2i", 0.4125, 0.328, 0.9203], ["H", "2i", 0.4465, 0.2387, 0.5996], ["H", "2i", 0.4644, 0.6019, 0.3202], ["O", "2i", 0.3507, 0.1428, 0.4311], ["O", "2i", 0.367, 0.4176, 0.3609], ["O", "2i", 0.4407, 0.2173, 0.1761], ["N", "2i", 0.499, 0.2842, 0.7019], ["S", "2i", 0.345, 0.2577, 0.3071], ["F", "2i", 0.0073, 0.2886, 0.3422], ["F", "2i", 0.0702, 0.1082, 0.1824], ["F", "2i", 0.0873, 0.3524, 0.1162]], "relaxed_in": "r²SCAN+rVV10", "starting_structure": "a measured one from the Crystallography Open Database"}, "ground_state": {"method": "r²SCAN+rVV10", "program": "dft", "energy_above_hull_meV_per_atom": 180, "band_gap_eV": 6.63, "magnetic_order": "none"}, "notes_on_the_results": {"notes": ["Spin–orbit coupling doesn't change the gap in r²SCAN on this structure, and so is taken not to change HSE06's.", "The remaining notes are on the crystal's structure and ground state.", "Its volume ends 8% smaller than in the measured structure from which it began. The calculation leaves out thermal and zero-point expansion."]}, "run_times": {"this_property": ["HSE06 single point with band energies (62 atoms, 12 k-points, bands at 7 k-points): 25 s on 16 vCPUs (AMD EPYC).", "r²SCAN single point, 2 runs (62 atoms): 13 s (16 k-points) and 18 s (72 k-points) on 16 vCPUs.", "r²SCAN single point with band energies, 2 runs (62 atoms, 16 k-points): 24 s (bands at 77 k-points) and 25 s (bands at 29 k-points) on 16 vCPUs.", "r²SCAN+SOC single point with band energies (62 atoms, 16 k-points, with a search for the band edges over many further k-points): 23 s on 16 vCPUs (AMD EPYC).", "Together these used 34 vCPU-minutes.", "Of these, the runs added for a study of the band edges with spin–orbit coupling (methods run: r²SCAN, r²SCAN+SOC) used 27 vCPU-minutes.", "A calculation may also rest on runs that weren't added for it."]}}